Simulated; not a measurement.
{"formula": "V2O3F", "space_group": "Cmcm", "property": "orbital make-up of the electronic states", "method": {"name": "r²SCAN+U (U = 1 eV on V), with Löwdin's projections of the states", "program": "our DFT code", "known_error": "In our tests on eleven compounds of Cr to Ni, VASP's U, which acts on other orbitals than our DFT code's, gave the d states 1 to 9 points more of the valence edge, in one made the lowest empty state another band's, and moved the d states' centre up by up to 0.4 eV and the anion's p down by up to 0.6 in the five where those were compared, while another choice of orbitals often changes a share by 10 to 60% of itself."}, "notes": ["Our DFT code projects the states on free atoms' orbitals, made orthogonal by Löwdin's method, and our own script averages over energy, so counts and shares are approximate.", "A shell's centre is the mean energy of the middle 80% of its filled states, over all its element's atoms, and its marks are the means around their 10% and 90% points. Its count includes its share of the bonds, so a formally empty shell has one too.", "What a shell has below the lowest energy that is counted, as in the 2s bands of N, O and F, is left out, so its count can be short.", "Energies are from the valence-band top, and states are counted down to −12 eV. A shell may have gaps between its marks, so its centre is a mean and needn't be a level. Weight in a distant band can pull a mark far out, and the centre too.", "The U lowers the filled states of the shell that it acts on and raises the empty ones, so these figures depend on its size.", "The shares of the highest filled and the lowest empty state are means over any states that are degenerate with them. Those within 0.3 eV can differ, since a flatter band nearby can outweigh that state.", "The rest of the states lies in shells that aren't named, such as most elements' outer s, or in no orbital, as between the atoms. Most metals' empty p shells aren't projected on, so their neighbours' counts and shares take in part of that weight.", "The remaining notes are on the crystal's structure and ground state.", "In our tests on oxides, the gap in r²SCAN with a U missed measured ones by 0.5 eV on average, and was about as often too wide as too narrow.", "r²SCAN+U can choose the wrong magnetic order, or give one to a crystal that really has none."], "caution": "The crystal's structure or ground state is in some doubt; see the notes after the results.", "structure": {"cell": {"a": 6.283, "b": 6.788, "c": 11.882}, "sites": [["V", "4a", 0, 0, 0], ["V", "4c", 0, 0.0049, 0.25], ["V", "8f", 0, 0.4526, 0.1249], ["O", "8e", 0.3062, 0, 0], ["O", "8f", 0, 0.196, 0.1257], ["O", "8g", 0.1939, 0.4972, 0.25], ["F", "8f", 0, 0.1978, 0.624]], "relaxed_in": "r²SCAN+U (U = 1 eV on V)", "starting_structure": "a calculated one from the Materials Project"}, "values": {"filled_shells": {"V 3d": {"electrons_per_atom": 3.0, "centre_eV": -3.09, "lower_mark_eV": -6.5, "upper_mark_eV": -0.3}, "O 2p": {"electrons_per_atom": 4.9, "centre_eV": -4.28, "lower_mark_eV": -6.3, "upper_mark_eV": -2.5}, "F 2p": {"electrons_per_atom": 5.6, "centre_eV": -6.12, "lower_mark_eV": -7.2, "upper_mark_eV": -4.2}}, "shares_within_0.3_eV_of_the_valence_band_top_percent": {"V 3d": 80, "O 2p": 16, "F 2p": 2, "the rest": 2}, "shares_within_0.3_eV_of_the_conduction_band_bottom_percent": {"V 3d": 87, "O 2p": 10, "F 2p": 1, "the rest": 2}, "shares_of_the_highest_filled_state_percent": {"V 3d": 72, "O 2p": 22, "F 2p": 3, "the rest": 3}, "shares_of_the_lowest_empty_state_percent": {"V 3d": 93, "O 2p": 5, "the rest": 2}, "other_spins_edge_below_the_valence_band_top_eV": 1.9, "other_spins_edge_above_the_conduction_band_bottom_eV": 1.22, "top_and_bottom_have_opposite_spins": false}, "ground_state": {"method": "r²SCAN+U", "program": "our DFT code", "energy_above_hull_meV_per_atom": 3, "magnetic_order": "ferromagnetic"}, "notes_on_the_results": {"notes": ["The remaining notes are on the crystal's structure and ground state.", "The electrons with a U may settle in several states, and this is the lowest that a search found in this cell."]}, "run_times": {"this_property": ["Our DFT code, r²SCAN+U single point with density of states (24 atoms, 147 k-points, 720-point k-mesh for the density of states, spin-polarised): 81 s on 16 vCPUs (AMD EPYC)."]}}